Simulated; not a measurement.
{"formula": "Ag5TeSe2", "space_group": "I4/mmm", "property": "plasma frequency and Fermi velocity", "method": {"name": "r²SCAN+rVV10", "program": "The DFT code and BoltzTraP2 26.3.1", "known_error": "In our tests on 28 metals, its plasma frequencies missed the measured ones by 13% in the median and were mostly too high, most of all in the magnets Fe and FeSn, at 1.7 and 2.6 times the measured."}, "notes": ["BoltzTraP2 interpolated the bands from 330 irreducible k-points. The sums over the Fermi surface are at 300 K, without spin–orbit coupling. The plasma frequency is Drude's, unscreened. All electrons are taken to have one mean free path λ, which isn't calculated. Correlations that make electrons heavier are left out."], "caution": "The crystal's structure or ground state is in some doubt; see the notes after the results.", "values": {"plasma_frequency_eV": 2.91, "rms_fermi_velocity_1e5_m_per_s": 3.62, "resistivity_times_mean_free_path_1e-16_ohm_m2": 21.8, "lowest_plasma_frequency_eV": 2.73, "highest_plasma_frequency_eV": 3.25, "resistivity_times_mean_free_path_along_best_axis_1e-16_ohm_m2": 17.8, "resistivity_times_mean_free_path_along_worst_axis_1e-16_ohm_m2": 24.6}, "structure": {"cell": {"a": 5.098, "c": 12.696}, "sites": [["Ag", "2a", 0, 0, 0], ["Ag", "8g", 0, 0.5, 0.1307], ["Te", "2b", 0, 0, 0.5], ["Se", "4e", 0, 0, 0.2036]], "relaxed_in": "r²SCAN+rVV10", "starting_structure": "a calculated one from the Alexandria database"}, "ground_state": {"method": "r²SCAN+rVV10", "program": "dft", "energy_above_hull_meV_per_atom": 80, "magnetic_order": "none"}, "notes_on_the_results": {"notes": ["The plasma frequency is 2.73 eV in the ab plane and 3.25 along c, with a root mean square of 2.91. On their own k-mesh, these sums have 0.51 states per eV and atom at the Fermi level.", "The resistivity times λ is 24.6 × 10⁻¹⁶ Ω m² in the ab plane and 17.8 along c, with a harmonic mean of 21.8.", "The remaining notes are on the crystal's structure and ground state.", "The crystal's relaxation began in space group Fmmm with 8 atoms in the primitive cell, and ended within 0.03 Å of the higher symmetry of space group I4/mmm.", "The crystal's strongest bonds, judged by their lengths, formed layers before its relaxation, and now form a three-dimensional network."]}, "run_times": {"this_property": ["r²SCAN+rVV10 single point with band energies (8 atoms, 256 k-points, bands at 60 k-points): 22 s on 4 vCPUs (Intel Xeon).", "r²SCAN+rVV10 single point with band energies, 4 runs (8 atoms, 256 k-points): from 12 s to 30 s (both of those: bands at 320 k-points) on 16 vCPUs (Intel Xeon), summing to 80 s.", "BoltzTraP2, band interpolation and Boltzmann transport, 3 runs (8 atoms, 3 bands): from 2 s (60 irreducible k-points) to 3 s (330 irreducible k-points) on 4 vCPUs (AMD EPYC), summing to 7 s.", "Together these used 23 vCPU-minutes."]}}